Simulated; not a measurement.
{"formula": "K2CaNpSe4", "space_group": "P2/m", "property": "relaxed structure and formation energy", "method": {"name": "r²SCAN+rVV10", "program": "dft", "known_error": "On compounds of Pa to Cm in our tests, with or without rVV10, it missed over 50 measured formation enthalpies by 0.07 to 0.08 eV per atom and 147 volumes by 2.2% on average."}, "notes": ["A learned potential took the relaxation's first steps, and DFT finished it. No distortion of lower symmetry was looked for, except any that an order of spins or orbitals brings, so the crystal may be unstable against one.", "The hull is built from a list of measured and predicted phases of these elements, in the same method. Most of those were relaxed by a learned potential and then loosely by DFT, which in a few left the potential's cell as it was.", "In our tests the cohesive energies of Th to Cm missed by up to 1 eV per atom.", "A label such as K1 counts that element's sites, in the structure's order.", "The formation energy is relative to bcc K, fcc Ca, α-Np and trigonal Se.", "Our list of phases has no other structure of this formula, so none was compared.", "A partly filled 5f shell has several states in r²SCAN, and a calculation can end in one that is up to 0.1 eV per atom above the lowest, with another gap and another ranking of the magnetic orders.", "The moments on neptunium are the spins alone, without the orbital moment, which opposes the spin and is usually as large or larger. The real moments on neptunium, and their order, may be quite different, or they may vanish.", "Neptunium has no stable isotope, so this crystal is radioactive.", "r²SCAN+rVV10 can choose the wrong magnetic order, or give one to a crystal that really has none."], "caution": "Some of these results are doubtful; see the notes after them.", "structure": {"cell": {"a": 7.314, "b": 4.262, "c": 7.898, "beta": 107.84}, "sites": [["K", "1a", 0, 0, 0], ["K", "1e", 0.5, 0.5, 0], ["Ca", "1f", 0, 0.5, 0.5], ["Np", "1g", 0.5, 0, 0.5], ["Se", "2m", 0.251, 0, 0.7074], ["Se", "2n", 0.2737, 0.5, 0.2922]], "relaxed_in": "r²SCAN+rVV10", "before_relaxation": {"source": "a calculated one from the Alexandria database", "space_group": "P2/m", "cell": {"a": 7.387, "b": 4.3, "c": 8.011, "beta": 107.8}, "sites": [["K", "1a", 0, 0, 0], ["K", "1e", 0.5, 0.5, 0], ["Ca", "1f", 0, 0.5, 0.5], ["Np", "1g", 0.5, 0, 0.5], ["Se", "2m", 0.251, 0, 0.7047], ["Se", "2n", 0.2776, 0.5, 0.2968]]}}, "values": {"formation_energy_eV_per_atom": -1.813, "energy_above_hull_meV_per_atom": 0, "cohesive_energy_eV_per_atom": 4.29, "band_gap_eV": 1.02, "gap_is_direct": false, "least_direct_gap_eV": 1.27, "density_g_per_cm3": 4.76, "volume_Å3_per_atom": 29.3, "magnetic_order": "ferromagnetic", "kind_of_order_is_decided_in_this_method": false, "net_moment_μB_per_formula_unit": 3.0, "dimensions_of_bonding": 3, "is_polar": false, "nearest_neighbours_Å": {"Np–Se": 2.8, "Ca–Se": 2.95, "K–Se": 3.23}, "neighbours": {"K1": "6 Se (4 at 3.32 and 2 at 3.36 Å) [KSe₆ octahedron, angles 80 to 100°]", "K2": "6 Se (2 at 3.23 and 4 at 3.26 Å) [KSe₆ octahedron, angles 78 to 102°]", "Ca": "6 Se (2 at 2.95 and 4 at 2.96 Å) [CaSe₆ octahedron, angles 84 to 96°]", "Np": "6 Se (2 at 2.80 and 4 at 2.88 Å) [NpSe₆ octahedron, angles 85 to 95°]", "Se1": "1 Np at 2.80 Å, 2 Ca at 2.96 Å and 3 K (2 at 3.26 and 1 at 3.36 Å)", "Se2": "2 Np at 2.88 Å, 1 Ca at 2.95 Å and 3 K (1 at 3.23 and 2 at 3.32 Å)"}, "lowest_mixture_of_other_formulas": [{"formula": "K2NpSe3", "space_group": "C2/m", "share_of_atoms": 0.75, "formation_energy_eV_per_atom": -1.635, "structure_is_from": "Alexandria"}, {"formula": "CaSe", "space_group": "Fm-3m", "share_of_atoms": 0.25, "formation_energy_eV_per_atom": -2.337, "structure_is_from": "the Materials Project"}], "energy_above_that_mixture_meV_per_atom": -3}, "notes_on_the_results": {"notes": ["Through its 6 Se, Ca shares edges with 2 Ca and 4 Np. Through its 6 Se, Np shares edges with 4 Ca and 2 Np. That count leaves out K.", "The magnetic order is undecided, since the states that were compared may fill their orbitals differently.", "The band gap is indirect, from Γ to the zone-boundary point k = (0, 0.5, 0.5). Both edges of the gap belong to the majority spin. The least direct gap within one spin lies at the zone-boundary point k = (0, 0.5, 0.5). r²SCAN puts the filled 5f levels of neptunium too high and the empty ones too low, so the real gap may be much wider than r²SCAN's. Here k is in the reciprocal axes of the conventional cell.", "Its bands and formation energy have no values with spin–orbit coupling, since the further runs for that didn't find the crystal's gap again, even without the coupling. In r²SCAN+rVV10 their gaps are 0.90 eV with it and 0.68 eV without it, on their own k-mesh."]}, "run_times": {"relaxation_and_ground_state": ["The learned potential PET-OMat, first guess at the structure, which DFT may not use (8 atoms): 9 s on 4 vCPUs (Intel Xeon).", "r²SCAN+rVV10 single point, 7 runs (spin-polarised): from 51 s (8 atoms, 48 k-points, light settings) to 3.6 min (8 atoms, 36 k-points) on 4 vCPUs (Intel Xeon), summing to 10 min.", "r²SCAN+rVV10 single point, 10 runs (spin-polarised): from 24 s (16 atoms, 24 k-points, light settings) to 2.7 min (16 atoms, 100 k-points) on 16 vCPUs (Intel Xeon), summing to 11 min.", "r²SCAN+rVV10 relaxation, 4 runs (spin-polarised): from 2.0 min to 5.8 min (both of those: 16 atoms, 24 k-points, 4 steps) on 16 vCPUs (Intel Xeon), summing to 12 min.", "r²SCAN+rVV10 single point with band energies, 3 runs (8 atoms, 168 k-points, spin-polarised): from 62 s to 2.8 min (both of those: bands at 109 k-points) on 16 vCPUs (Intel Xeon), summing to 5.9 min.", "r²SCAN+rVV10 single point with band energies (8 atoms, 32 k-points, bands at 17 k-points, spin-polarised): 54 s on 4 vCPUs (Intel Xeon).", "r²SCAN+rVV10+SOC single point with band energies, 2 runs (8 atoms, 32 k-points): 2.2 min (bands at 17 k-points) and 8.1 min (with a search for the band edges over many further k-points) on 16 vCPUs (Intel Xeon).", "Together these used 11 vCPU-hours."]}}